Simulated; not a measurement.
{"formula": "La4Ir2Sb", "space_group": "Cmcm", "property": "relaxed structure and formation energy", "method": {"name": "r²SCAN", "program": "our DFT code", "known_error": "On alloys and other crystals with few anions or none in our tests, it missed measured formation enthalpies by 0.05 eV per atom and volumes by 1.5% on average. Its competing phases and elements may have used any of our builds. Put on one zero, their energies agreed within 0.13 meV per atom in nine of ten, but about one magnetic run in fifty ended in another state."}, "notes": ["A learned potential took the relaxation's first steps, and DFT finished it. No distortion of lower symmetry was looked for, except any that an order of spins or orbitals brings, so the crystal may be unstable against one.", "In our tests the cohesive energies of 22 transition metals missed by 0.4 eV per atom on average, and a compound carries its elements' errors in proportion.", "The states at the Fermi level are averaged over about 0.1 eV.", "A label such as La1 counts that element's sites, in the structure's order.", "The formation energy is relative to double hcp La, fcc Ir and rhombohedral Sb."], "values": {"formation_energy_eV_per_atom": -0.96, "energy_above_hull_meV_per_atom": 22, "cohesive_energy_eV_per_atom": 5.61, "band_gap_eV": 0.0, "states_at_fermi_level_per_eV_per_atom": 0.78, "unenhanced_sommerfeld_coefficient_mJ_per_K2_per_mol_of_atoms": 1.85, "density_g_per_cm3": 8.24, "volume_Å3_per_atom": 30.55, "magnetic_order": "antiferromagnetic", "kind_of_order_is_decided_in_this_method": true, "net_moment_μB_per_formula_unit": 0.0, "formation_energy_with_spin_orbit_eV_per_atom": -0.935, "band_gap_with_spin_orbit_eV": 0.0, "states_at_fermi_level_with_spin_orbit_per_eV_per_atom": 0.76, "dimensions_of_bonding": 3, "is_polar": false, "nearest_neighbours_Å": {"La–Ir": 2.75, "La–Sb": 3.24}, "neighbours": {"La1": "4 Ir at 2.97 Å and 2 Sb at 3.80 Å", "La2": "2 Ir at 2.81 Å (142° apart) and 2 Sb at 3.24 Å", "La3": "3 Ir (1 at 2.75 and 2 at 3.02 Å), 2 Sb at 3.40 Å and 3 La (2 at 3.81 and 1 at 3.93 Å)", "Ir": "6 La at 2.75 to 3.02 Å [octahedron, uneven bonds, angles 82 to 95°]", "Sb": "8 La (2 at 3.24, 4 at 3.40 and 2 at 3.80 Å)"}, "lowest_mixture_of_other_formulas": [{"formula": "La3IrSb", "space_group": "Pnma", "share_of_atoms": 0.714, "formation_energy_eV_per_atom": -1.055, "structure_is_by_analogy": true}, {"formula": "LaIr", "space_group": "P6_3/mmc", "share_of_atoms": 0.286, "formation_energy_eV_per_atom": -0.8, "structure_is_from": "Alexandria"}], "energy_above_that_mixture_meV_per_atom": 22}, "structure": {"cell": {"a": 4.369, "b": 14.005, "c": 13.981}, "sites": [["La", "4a", 0, 0, 0], ["La", "4c", 0, 0.4359, 0.25], ["La", "8f", 0, 0.271, 0.6095], ["Ir", "8f", 0, 0.37, 0.0603], ["Sb", "4c", 0, 0.1064, 0.25]], "relaxed_in": "r²SCAN", "before_relaxation": {"source": "a calculated one from the Alexandria database", "space_group": "Cmcm", "cell": {"a": 4.345, "b": 14.051, "c": 14.049}, "sites": [["La", "4a", 0, 0, 0], ["La", "4c", 0, 0.439, 0.25], ["La", "8f", 0, 0.2685, 0.6111], ["Ir", "8f", 0, 0.3694, 0.0616], ["Sb", "4c", 0, 0.108, 0.25]]}}, "notes_on_the_results": {"notes": ["The values with spin–orbit coupling rest on a further run, with no atom moved and the spins started along c. All the others leave it out. In our tests on six compounds, our DFT code and VASP differed by 0.01 eV per atom on average in the coupling's effect on the formation energy. The coupling's change in the states at the Fermi level is only rough, above all near a band's edge, since its tetrahedra aren't corrected for the bands' curvature.", "The hull is built from a list of measured and predicted phases of these elements, in the same method. Most of those were relaxed by a learned potential and then loosely by DFT, which in a few left the potential's cell as it was. Unlike the crystal, the competing phases and elements weren't searched for opposed orders of spins that no one atom holds, which could lower some of them.", "Another structure of this formula, one built by analogy with a form of La₄Ir₂Tl, in space group Pnma, lies 15 meV per atom below the crystal. That structure has a formation energy of −0.975 eV per atom and 30.1 Å³ per atom, and is listed with 28 atoms in its primitive cell. On its own mesh of k-points, that structure's gap is zero in r²SCAN.", "The relaxed crystal is itself among the listed phases, one from Alexandria.", "Each spin is spread over several atoms or lies between them. The spin density's absolute value adds up to 0.55 μB per formula unit, and the moments within atomic spheres, without their signs, to 0.07. The state that counts as parallel spins has a net moment of 0.60 μB per formula unit. DFT often gives a metal weak moments that the real one lacks, so this one's may not be real.", "Another opposed order of its spins, which wasn't relaxed, may lie as low, and would have somewhat different moments and bands."]}, "run_times": {"relaxation_and_ground_state": ["The learned potential PET-MAD, first guess at the structure, which DFT may not use (14 atoms): 7 s on 4 vCPUs (AMD EPYC).", "Our DFT code, r²SCAN single point, 2 runs (14 atoms): 22 s (80 k-points, light settings) and 38 s (24 k-points, spin-polarised) on 4 vCPUs (AMD EPYC).", "Our DFT code, r²SCAN single point, 10 runs: from 16 s (14 atoms, 80 k-points, spin-polarised, light settings) to 71 s (28 atoms, 48 k-points, spin-polarised, light settings) on 16 vCPUs (AMD EPYC), summing to 6.1 min.", "Our DFT code, r²SCAN relaxation, 2 runs (14 atoms, 96 k-points): 19 s (5 steps) and 45 s (spin-polarised, 6 steps) on 16 vCPUs (AMD EPYC).", "Our DFT code, r²SCAN single point, 15 runs (spin-polarised, light settings): from 75 s (14 atoms, 48 k-points) to 12 min (28 atoms, 24 k-points) on 4 vCPUs (Intel Xeon), summing to 69 min.", "Our DFT code, r²SCAN single point, 8 runs (28 atoms, spin-polarised): from 75 s (120 k-points) to 6.9 min (288 k-points) on 16 vCPUs (Intel Xeon), summing to 29 min.", "Our DFT code, r²SCAN single point (28 atoms, 162 k-points, spin-polarised): 20 min on 16 vCPUs (Intel Xeon).", "Our DFT code, r²SCAN single point with band energies (28 atoms, 108 k-points, bands at 61 k-points, spin-polarised): 2.8 min on 16 vCPUs (Intel Xeon).", "Our DFT code, r²SCAN single point with density of states (28 atoms, 24 k-points, 192-point k-mesh for the density of states, spin-polarised): 6.9 min on 16 vCPUs (Intel Xeon).", "Our DFT code, r²SCAN+SOC single point with density of states (28 atoms, 24 k-points, 192-point k-mesh for the density of states): 60 min on 16 vCPUs (Intel Xeon).", "Together these used 38 vCPU-hours."]}}